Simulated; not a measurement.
{"series": "dissociative adsorption, as the crystal changes (reaction: B₂H₆(g) → BH₃* + BH₃(g); face: (110); cover of the other sites: H; site: two bonded surface atoms)", "what_changes": "the crystal", "about": "These values are gathered from the members' own records, and the series may have further members that aren't given here. A pair of members is compared in the methods that have both. The methods disagree on it if two put it in opposite orders, each by more than any stated margin, and it's otherwise too close to tell if one is within that margin. Signs are counted likewise. A percentage is null where the mean size is within the margin. Agreement between methods doesn't show that they're right.", "quantities": [{"quantity": "the largest rise on the whole way from the reactants to the products, any desorption included, in eV", "methods_and_checks": [{"for": ["Ge, at two bonded surface atoms (bare Ge and bare Ge)"], "about": "Plane-wave PAW DFT on slabs in the DFT code, with no zero-point terms. A learned potential proposed the structures, r²SCAN+rVV10 converged them, and any other method is a single point on those. This sort of step missed our check against measurements. Against 3 measured activation energies of hydrides' and HCl's sticking on Si(001) and Ge(001), with zero-point terms added and the lowest of our mechanisms for each, r²SCAN+rVV10 was off by 0.33 eV on average (98% of their mean size), and too low in each. On the same structures the error was 0.26 eV (77%) in HSE06-D3(BJ), 0.21 eV (62%) in rev-vdW-DF2, 0.19 eV (57%) in RPBE. An apparent activation energy of sticking is only a rough measure of the saddle's energy from the gas. RPBE has no dispersion term, so can put a state that dispersion binds, as it does a large adsorbed molecule, far too high. The methods' agreement is therefore also counted without it."}, {"for": ["Si, at two bonded surface atoms (bare Si and bare Si)"], "about": "Plane-wave PAW DFT on slabs in the DFT code, with no zero-point terms. A learned potential proposed the structures, r²SCAN+rVV10 converged them, and any other method is a single point on those. This sort of step missed our check against measurements. Against 3 measured activation energies of hydrides' and HCl's sticking on Si(001) and Ge(001), with zero-point terms added and the lowest of our mechanisms for each, r²SCAN+rVV10 was off by 0.33 eV on average (98% of their mean size), and too low in each. On the same structures the error was 0.26 eV (77%) in HSE06-D3(BJ), 0.21 eV (62%) in rev-vdW-DF2, 0.19 eV (57%) in RPBE. An apparent activation energy of sticking is only a rough measure of the saddle's energy from the gas. RPBE has no dispersion term, so can put a state that dispersion binds, as it does a large adsorbed molecule, far too high. The methods' agreement is therefore also counted without it. A value “on a cluster” is a hybrid's on the slab, corrected to the named method on a cluster that is cut from it, and so isn't independent of that hybrid's."}], "members": [{"member": "Ge, at two bonded surface atoms (bare Ge and bare Ge)", "r²SCAN+rVV10": 1.33, "HSE06-D3(BJ)": 1.43, "rev-vdW-DF2": 1.32, "RPBE": 1.25}, {"member": "Si, at two bonded surface atoms (bare Si and bare Si)", "r²SCAN+rVV10": 0.59, "CCSD(T) on a cluster": 0.45, "HSE06-D3(BJ)": 0.68, "rev-vdW-DF2": 0.66, "RPBE": 0.56, "ωB97M-V on a cluster": 0.53}], "agreement": {"margin": 0.03, "all methods but RPBE and CCSD(T) on a cluster and ωB97M-V on a cluster": {"on_each_member's_sign": {"agree": 2, "disagree": 0}, "on_each_pair's_order": {"agree": 1, "disagree": 0}}, "all methods": {"on_each_member's_sign": {"agree": 2, "disagree": 0}, "on_each_pair's_order": {"agree": 1, "disagree": 0}}, "HSE06-D3(BJ) against r²SCAN+rVV10": {"on_each_member's_sign": {"agree": 2, "disagree": 0}, "on_each_pair's_order": {"agree": 1, "disagree": 0}, "mean_difference": 0.095, "mean_absolute_difference_as_percent_of_the_mean_size": 9.9, "mean_absolute_difference_in_changes_between_members_as_percent_of_their_mean_size": 1.4}, "rev-vdW-DF2 against r²SCAN+rVV10": {"on_each_member's_sign": {"agree": 2, "disagree": 0}, "on_each_pair's_order": {"agree": 1, "disagree": 0}, "mean_difference": 0.03, "mean_absolute_difference_as_percent_of_the_mean_size": 4.2, "mean_absolute_difference_in_changes_between_members_as_percent_of_their_mean_size": 10.8}, "RPBE against r²SCAN+rVV10": {"on_each_member's_sign": {"agree": 2, "disagree": 0}, "on_each_pair's_order": {"agree": 1, "disagree": 0}, "mean_difference": -0.055, "mean_absolute_difference_as_percent_of_the_mean_size": 5.7, "mean_absolute_difference_in_changes_between_members_as_percent_of_their_mean_size": 6.8}}}, {"quantity": "the adsorption energy, in eV", "methods_and_checks": [{"for": ["Ge, at two bonded surface atoms (bare Ge and bare Ge)"], "about": "Plane-wave PAW DFT on slabs in the DFT code, with no zero-point terms. A learned potential proposed the structures, r²SCAN+rVV10 converged them, and any other method is a single point on those. This sort of step missed our check against measurements. Against 3 measured activation energies of hydrides' and HCl's sticking on Si(001) and Ge(001), with zero-point terms added and the lowest of our mechanisms for each, r²SCAN+rVV10 was off by 0.33 eV on average (98% of their mean size), and too low in each. On the same structures the error was 0.26 eV (77%) in HSE06-D3(BJ), 0.21 eV (62%) in rev-vdW-DF2, 0.19 eV (57%) in RPBE. An apparent activation energy of sticking is only a rough measure of the saddle's energy from the gas. RPBE has no dispersion term, so can put a state that dispersion binds, as it does a large adsorbed molecule, far too high. The methods' agreement is therefore also counted without it."}, {"for": ["Si, at two bonded surface atoms (bare Si and bare Si)"], "about": "Plane-wave PAW DFT on slabs in the DFT code, with no zero-point terms. A learned potential proposed the structures, r²SCAN+rVV10 converged them, and any other method is a single point on those. This sort of step missed our check against measurements. Against 3 measured activation energies of hydrides' and HCl's sticking on Si(001) and Ge(001), with zero-point terms added and the lowest of our mechanisms for each, r²SCAN+rVV10 was off by 0.33 eV on average (98% of their mean size), and too low in each. On the same structures the error was 0.26 eV (77%) in HSE06-D3(BJ), 0.21 eV (62%) in rev-vdW-DF2, 0.19 eV (57%) in RPBE. An apparent activation energy of sticking is only a rough measure of the saddle's energy from the gas. RPBE has no dispersion term, so can put a state that dispersion binds, as it does a large adsorbed molecule, far too high. The methods' agreement is therefore also counted without it. A value “on a cluster” is a hybrid's on the slab, corrected to the named method on a cluster that is cut from it, and so isn't independent of that hybrid's."}], "members": [{"member": "Ge, at two bonded surface atoms (bare Ge and bare Ge)", "r²SCAN+rVV10": -0.29, "HSE06-D3(BJ)": -0.39, "rev-vdW-DF2": -0.25, "RPBE": 0.19}, {"member": "Si, at two bonded surface atoms (bare Si and bare Si)", "r²SCAN+rVV10": -0.34, "CCSD(T) on a cluster": -0.28, "HSE06-D3(BJ)": -0.42, "rev-vdW-DF2": -0.33, "RPBE": 0.17, "ωB97M-V on a cluster": -0.36}], "agreement": {"margin": 0.03, "all methods but RPBE and CCSD(T) on a cluster and ωB97M-V on a cluster": {"on_each_member's_sign": {"agree": 2, "disagree": 0}, "on_each_pair's_order": {"agree": 0, "disagree": 0, "too_close_to_tell": 1}}, "all methods": {"on_each_member's_sign": {"agree": 0, "disagree": 2}, "on_each_pair's_order": {"agree": 0, "disagree": 0, "too_close_to_tell": 1}}, "HSE06-D3(BJ) against r²SCAN+rVV10": {"on_each_member's_sign": {"agree": 2, "disagree": 0}, "on_each_pair's_order": {"agree": 0, "disagree": 0, "too_close_to_tell": 1}, "mean_difference": -0.09, "mean_absolute_difference_as_percent_of_the_mean_size": 28.6, "mean_absolute_difference_in_changes_between_members_as_percent_of_their_mean_size": 40.0}, "rev-vdW-DF2 against r²SCAN+rVV10": {"on_each_member's_sign": {"agree": 2, "disagree": 0}, "on_each_pair's_order": {"agree": 1, "disagree": 0}, "mean_difference": 0.025, "mean_absolute_difference_as_percent_of_the_mean_size": 7.9, "mean_absolute_difference_in_changes_between_members_as_percent_of_their_mean_size": 60.0}, "RPBE against r²SCAN+rVV10": {"on_each_member's_sign": {"agree": 0, "disagree": 2}, "on_each_pair's_order": {"agree": 0, "disagree": 0, "too_close_to_tell": 1}, "mean_difference": 0.495, "mean_absolute_difference_as_percent_of_the_mean_size": 157.1, "mean_absolute_difference_in_changes_between_members_as_percent_of_their_mean_size": 60.0}}}, {"quantity": "the reaction energy, in eV", "methods_and_checks": [{"for": ["Ge, at two bonded surface atoms (bare Ge and bare Ge)"], "about": "Plane-wave PAW DFT on slabs in the DFT code, with no zero-point terms. A learned potential proposed the structures, r²SCAN+rVV10 converged them, and any other method is a single point on those. This sort of step missed our check against measurements. Against 3 measured activation energies of hydrides' and HCl's sticking on Si(001) and Ge(001), with zero-point terms added and the lowest of our mechanisms for each, r²SCAN+rVV10 was off by 0.33 eV on average (98% of their mean size), and too low in each. On the same structures the error was 0.26 eV (77%) in HSE06-D3(BJ), 0.21 eV (62%) in rev-vdW-DF2, 0.19 eV (57%) in RPBE. An apparent activation energy of sticking is only a rough measure of the saddle's energy from the gas. RPBE has no dispersion term, so can put a state that dispersion binds, as it does a large adsorbed molecule, far too high. The methods' agreement is therefore also counted without it."}, {"for": ["Si, at two bonded surface atoms (bare Si and bare Si)"], "about": "Plane-wave PAW DFT on slabs in the DFT code, with no zero-point terms. A learned potential proposed the structures, r²SCAN+rVV10 converged them, and any other method is a single point on those. This sort of step missed our check against measurements. Against 3 measured activation energies of hydrides' and HCl's sticking on Si(001) and Ge(001), with zero-point terms added and the lowest of our mechanisms for each, r²SCAN+rVV10 was off by 0.33 eV on average (98% of their mean size), and too low in each. On the same structures the error was 0.26 eV (77%) in HSE06-D3(BJ), 0.21 eV (62%) in rev-vdW-DF2, 0.19 eV (57%) in RPBE. An apparent activation energy of sticking is only a rough measure of the saddle's energy from the gas. RPBE has no dispersion term, so can put a state that dispersion binds, as it does a large adsorbed molecule, far too high. The methods' agreement is therefore also counted without it. A value “on a cluster” is a hybrid's on the slab, corrected to the named method on a cluster that is cut from it, and so isn't independent of that hybrid's."}], "members": [{"member": "Ge, at two bonded surface atoms (bare Ge and bare Ge)", "note": "In rev-vdW-DF2 and RPBE another of its products lies lower.", "r²SCAN+rVV10": 0.95, "HSE06-D3(BJ)": 0.98, "rev-vdW-DF2": 1.17, "RPBE": 1.4}, {"member": "Si, at two bonded surface atoms (bare Si and bare Si)", "r²SCAN+rVV10": 0.2, "CCSD(T) on a cluster": 0.18, "HSE06-D3(BJ)": 0.26, "rev-vdW-DF2": 0.33, "RPBE": 0.56, "ωB97M-V on a cluster": 0.18}], "agreement": {"margin": 0.03, "all methods but RPBE and CCSD(T) on a cluster and ωB97M-V on a cluster": {"on_each_member's_sign": {"agree": 2, "disagree": 0}, "on_each_pair's_order": {"agree": 1, "disagree": 0}}, "all methods": {"on_each_member's_sign": {"agree": 2, "disagree": 0}, "on_each_pair's_order": {"agree": 1, "disagree": 0}}, "HSE06-D3(BJ) against r²SCAN+rVV10": {"on_each_member's_sign": {"agree": 2, "disagree": 0}, "on_each_pair's_order": {"agree": 1, "disagree": 0}, "mean_difference": 0.045, "mean_absolute_difference_as_percent_of_the_mean_size": 7.8, "mean_absolute_difference_in_changes_between_members_as_percent_of_their_mean_size": 4.0}, "rev-vdW-DF2 against r²SCAN+rVV10": {"on_each_member's_sign": {"agree": 2, "disagree": 0}, "on_each_pair's_order": {"agree": 1, "disagree": 0}, "mean_difference": 0.175, "mean_absolute_difference_as_percent_of_the_mean_size": 30.4, "mean_absolute_difference_in_changes_between_members_as_percent_of_their_mean_size": 12.0}, "RPBE against r²SCAN+rVV10": {"on_each_member's_sign": {"agree": 2, "disagree": 0}, "on_each_pair's_order": {"agree": 1, "disagree": 0}, "mean_difference": 0.405, "mean_absolute_difference_as_percent_of_the_mean_size": 70.4, "mean_absolute_difference_in_changes_between_members_as_percent_of_their_mean_size": 12.0}}}]}